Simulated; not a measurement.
{"formula": "MoCrB3", "space_group": "Cmcm", "property": "relaxed structure and formation energy", "method": {"name": "r²SCAN", "program": "dft", "known_error": "On magnetic metals in our tests, it missed measured formation enthalpies by 0.08 eV per atom and volumes by 2% on average. Its competing phases and elements may have used any of our builds. Put on one zero, their energies agreed within 0.13 meV per atom in nine of ten, but about one magnetic run in fifty ended in another state."}, "notes": ["A learned potential took the relaxation's first steps, and DFT finished it. No distortion of lower symmetry was looked for, except any that an order of spins or orbitals brings, so the crystal may be unstable against one.", "The hull is built from a list of measured and predicted phases of these elements, in the same method. Most of those were relaxed by a learned potential and then loosely by DFT, which in a few left the potential's cell as it was.", "In our tests the cohesive energies of 22 transition metals missed by 0.4 eV per atom on average, and a compound carries its elements' errors in proportion.", "The states at the Fermi level are averaged over about 0.1 eV.", "A label such as B1 counts that element's sites, in the structure's order.", "The formation energy is relative to bcc Mo, antiferromagnetic bcc Cr and α-rhombohedral B.", "Our list of phases has no other structure of this formula, so none was compared.", "r²SCAN puts the magnetic metals Cr, Fe and Co too low in energy beside many of their compounds, so one that has been made can seem unstable, most of all where that element is among its competing phases. In our tests, the formation energies of CoSb, Co₂P, Zr₂Co, HfCo₂, FeGe, FeSi and Cr₃Si lay about 0.1 to 0.2 eV per atom above measured ones, but those of Pt's alloys with Cr or Fe (CrPt₃, FePt, FePt₃ and Fe₃Pt) lay about as far below.", "A non-collinear magnetic order, of which none was calculated, may be lower.", "r²SCAN can give a metal moments that are too large, or that the real one lacks, and can choose the wrong order."], "values": {"formation_energy_eV_per_atom": -0.376, "energy_above_hull_meV_per_atom": 63, "cohesive_energy_eV_per_atom": 5.91, "band_gap_eV": 0.0, "states_at_fermi_level_per_eV_per_atom": 0.34, "unenhanced_sommerfeld_coefficient_mJ_per_K2_per_mol_of_atoms": 0.8, "density_g_per_cm3": 6.9, "volume_Å3_per_atom": 8.68, "magnetic_order": "antiferromagnetic", "kind_of_order_is_decided_in_this_method": true, "net_moment_μB_per_formula_unit": 0.0, "dimensions_of_bonding": 3, "is_polar": false, "nearest_neighbours_Å": {"B–B": 1.75, "Cr–B": 2.14, "Mo–B": 2.36}, "neighbours": {"Mo": "12 B (8 at 2.36, 2 at 2.40 and 2 at 2.46 Å), 2 Cr at 2.79 Å and 6 Mo (2 at 3.00, 2 at 3.11 and 2 at 3.16 Å)", "Cr": "7 B (2 at 2.14, 1 at 2.19 and 4 at 2.23 Å), 6 Cr (4 at 2.78 and 2 at 3.00 Å) and 2 Mo at 2.79 Å", "B1": "3 B (2 at 1.79 and 1 at 1.83 Å), 2 Cr at 2.14 Å and 4 Mo at 2.36 Å", "B2": "3 B (2 at 1.75 and 1 at 1.83 Å) and 6 Mo (4 at 2.36 and 2 at 2.40 Å)", "B3": "2 B at 1.79 Å (114° apart), 5 Cr (1 at 2.19 and 4 at 2.23 Å) and 2 Mo at 2.46 Å"}, "lowest_mixture_of_other_formulas": [{"formula": "MoB2", "space_group": "R-3m", "share_of_atoms": 0.6, "formation_energy_eV_per_atom": -0.449, "structure_is_from": "the Materials Project"}, {"formula": "CrB", "space_group": "I4_1/amd", "share_of_atoms": 0.4, "formation_energy_eV_per_atom": -0.424, "structure_is_from": "the Materials Project"}], "energy_above_that_mixture_meV_per_atom": 63}, "structure": {"cell": {"a": 3.159, "b": 18.318, "c": 3}, "sites": [["Mo", "4c", 0, 0.0742, 0.25], ["Cr", "4c", 0, 0.7971, 0.25], ["B", "4c", 0, 0.3759, 0.25], ["B", "4c", 0, 0.4756, 0.25], ["B", "4c", 0, 0.6773, 0.25]], "relaxed_in": "r²SCAN", "before_relaxation": {"source": "a calculated one from the Alexandria database", "space_group": "Cmcm", "cell": {"a": 3.118, "b": 18.48, "c": 3.015}, "sites": [["Mo", "4c", 0, 0.0743, 0.25], ["Cr", "4c", 0, 0.7974, 0.25], ["B", "4c", 0, 0.3758, 0.25], ["B", "4c", 0, 0.4757, 0.25], ["B", "4c", 0, 0.6781, 0.25]]}}, "run_times": {"relaxation_and_ground_state": ["The learned potential PET-OMat, first guess at the structure, which DFT may not use (10 atoms): 10 s on 4 vCPUs (AMD EPYC).", "r²SCAN single point, 9 runs (10 atoms): from 8 s (112 k-points, spin-polarised) to 29 s (384 k-points, spin-polarised, light settings) on 4 vCPUs, summing to 2.3 min.", "r²SCAN single point, 11 runs (spin-polarised): from 9 s (20 atoms, 162 k-points, light settings) to 22 s (20 atoms, 240 k-points, light settings) on 16 vCPUs, summing to 2.5 min.", "r²SCAN relaxation, 5 runs (spin-polarised): from 15 s (10 atoms, 440 k-points, 7 steps) to 54 s (20 atoms, 216 k-points, 8 steps) on 16 vCPUs (AMD EPYC), summing to 2.8 min.", "r²SCAN single point (20 atoms, 196 k-points, spin-polarised, light settings): 3.3 min on 16 vCPUs (AMD EPYC).", "r²SCAN single point with band energies (20 atoms, 560 k-points, bands at 404 k-points, spin-polarised): 27 s on 16 vCPUs (AMD EPYC).", "Together these used 2.6 vCPU-hours."]}}